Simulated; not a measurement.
{"formula": "SnGe4O9", "space_group": "C2", "property": "Seebeck coefficient against doping and temperature", "of": {"carriers": "electrons"}, "method": {"name": "Boltzmann equation at a constant relaxation time, on HSE06's bands with spin–orbit coupling, as our own script fitted them to its levels and r²SCAN's", "program": "The DFT code and BoltzTraP2 26.3.1", "known_error": "In our only tests with gaps over 1 eV in r²SCAN, on three oxides and TiCoSb, whose gaps reach 2.2 eV, it fell short of all 14 measured coefficients, typically by a third."}, "notes": ["BoltzTraP2 interpolated the bands from 368 k-points that symmetry leaves distinct, and misses further points near the edges by about 1 meV.", "Each mass is that of one parabolic band with as many electrons and the same conductivity or Seebeck coefficient.", "The values without an axis are for grains of all orientations side by side. In so low a symmetry the axes are the conductivity's principal ones, which are found anew at each doping and temperature.", "While one sign of carrier conducts, the coefficient depends on how the relaxation time changes with energy, and not on its length. The second set of values has scattering in proportion to the density of states, which in doped crystals missed measurements by more, nearly always falling short, and sometimes had the wrong sign.", "Doping only moves the Fermi level in the static crystal's bands, which is crude at 10²¹ per cm³. Phonon drag and polarons are left out, and whether the crystal can be so doped or so heated isn't calculated.", "The remaining notes are on the crystal's structure and ground state.", "The gap in r²SCAN is typically 20 to 30% too narrow, by our tests."], "caution": "Some of these results are doubtful; see the notes after them.", "structure": {"cell": {"a": 7.385, "b": 11.504, "c": 4.645, "beta": 114.76}, "sites": [["Sn", "2a", 0, 0, 0], ["Ge", "2a", 0, 0.708, 0], ["Ge", "2b", 0, 0.5318, 0.5], ["Ge", "4c", 0.2198, 0.3108, 0.3185], ["O", "2a", 0, 0.2709, 0], ["O", "4c", 0.1059, 0.8385, 0.8445], ["O", "4c", 0.1307, 0.5981, 0.8642], ["O", "4c", 0.1983, 0.4434, 0.4966], ["O", "4c", 0.22, 0.7045, 0.3933]], "relaxed_in": "r²SCAN", "starting_structure": "a calculated one from the Open Quantum Materials Database"}, "values": {"net_doping_per_cm3": [1e+18, 1e+19, 1e+20, 1e+21], "seebeck_coefficient_microvolt_per_K": {"300 K": [-608, -413, -240, -108], "600 K": [-738, -540, -345, -163], "900 K": [-778, -580, -382, -187]}, "seebeck_coefficient_with_scattering_by_density_of_states_microvolt_per_K": {"300 K": [-480, -285, -110, -49], "600 K": [-625, -428, -238, -104], "900 K": [-707, -509, -315, -148]}, "seebeck_coefficient_by_axis_microvolt_per_K": {"best conducting": {"300 K": [-621, -426, -252, -114], "600 K": [-746, -548, -352, -166], "900 K": [-781, -582, -384, -187]}, "second": {"300 K": [-572, -376, -203, -89], "600 K": [-708, -510, -317, -149], "900 K": [-765, -566, -370, -182]}, "third": {"300 K": [-621, -425, -248, -105], "600 K": [-741, -543, -347, -164], "900 K": [-783, -584, -387, -192]}}, "conductivity_over_relaxation_time_1e18_per_ohm_m_s": {"300 K": [0.021, 0.21, 1.9, 16], "600 K": [0.016, 0.16, 1.5, 14], "900 K": [0.013, 0.13, 1.3, 12]}, "conductivity_over_relaxation_time_by_axis_1e18_per_ohm_m_s": {"best conducting": {"300 K": [0.037, 0.37, 3.5, 31], "600 K": [0.031, 0.31, 3.0, 28], "900 K": [0.026, 0.26, 2.6, 24]}, "second": {"300 K": [0.016, 0.16, 1.4, 8.2], "600 K": [0.0093, 0.093, 0.89, 7.0], "900 K": [0.007, 0.07, 0.69, 6.0]}, "third": {"300 K": [0.0088, 0.088, 0.85, 7.3], "600 K": [0.0071, 0.071, 0.7, 6.3], "900 K": [0.006, 0.06, 0.6, 5.5]}}, "fermi_level_above_the_conduction_band_bottom_eV": {"300 K": [-0.1, -0.04, 0.02, 0.12], "600 K": [-0.3, -0.18, -0.05, 0.09], "900 K": [-0.51, -0.33, -0.15, 0.05]}, "conductivity_mass_in_electron_masses": {"300 K": [1.4, 1.4, 1.5, 1.8], "600 K": [1.8, 1.8, 1.8, 2.0], "900 K": [2.1, 2.2, 2.2, 2.4]}, "seebeck_mass_in_electron_masses": {"300 K": [2.4, 2.5, 2.9, 4.0], "600 K": [3.3, 3.3, 3.4, 3.4], "900 K": [3.0, 3.0, 3.0, 2.8]}, "highest_power_factor_over_relaxation_time_1e10_W_per_m_K2_s": {"300 K": 19, "600 K": 37, "900 K": 42}, "doping_at_that_power_factor_per_cm3": {"300 K": 8e+20, "600 K": 9e+20, "900 K": 1e+21}, "seebeck_coefficient_at_that_power_factor_microvolt_per_K": {"300 K": -123, "600 K": -169, "900 K": -187}, "gap_of_these_bands_eV": 4.62}, "ground_state": {"method": "r²SCAN", "program": "dft", "energy_above_hull_meV_per_atom": 73, "magnetic_order": "none"}, "notes_on_the_results": {"notes": ["The bands are r²SCAN's, corrected by a fit to HSE06's own levels at 41 k-points. Near the edges the fit misses a point that is left out of it by about 5 meV, on average.", "The bands have a gap of 4.62 eV, against a gap of 3.81 eV in r²SCAN with spin–orbit coupling.", "Within 0.3 eV of their bottom, the conduction bands have minima at a point near k = (0.25, 0, 0.01) (2 valleys, in one spin–orbit branch), at a point near k = (0.24, 0.01, 0.01) (2 valleys, in one spin–orbit branch, 0.06 eV higher) and at the zone-boundary point k = (0, 0, 0.5) (one valley, 0.07 eV higher). Here k is in the reciprocal axes of the conventional cell. Valleys with a barrier of under 15 meV between them count as one. Where the coupling parts the spins, a valley that is named for a point may lie beside it.", "The highest power factor is sought among the dopings of 10¹⁷ to 10²¹ per cm³ that give the coefficient the carriers' own sign, and leave the Fermi level within 0.5 eV of the gap. At 900 K it is still rising at one of those limits."]}, "run_times": {"this_property": ["r²SCAN+SOC single point with band energies, 7 runs (14 atoms, 54 k-points): from 13 s (bands at 13 k-points) to 43 s (bands at 100 k-points) on 16 vCPUs (AMD EPYC), summing to 3.3 min.", "Gaussian-process model of a hybrid's correction to the bands, 3 runs: 1 to 2 s each on 4 vCPUs (AMD EPYC), summing to 5 s.", "HSE06+SOC single point with band energies, 2 runs (14 atoms, 24 k-points, light settings): 2.0 min (bands at 12 k-points) and 2.6 min (bands at 18 k-points) on 16 vCPUs (AMD EPYC).", "BoltzTraP2, band interpolation and Boltzmann transport (14 atoms, 8 bands, 368 irreducible k-points): 8 s on 4 vCPUs (AMD EPYC).", "BoltzTraP2, band interpolation and search for valleys (14 atoms, 8 bands, 368 irreducible k-points): 4 s on 4 vCPUs (AMD EPYC).", "Together these used 2.1 vCPU-hours."]}}